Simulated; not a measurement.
{"formula": "Cd2B2O5", "space_group": "P-1", "property": "Seebeck coefficient against doping and temperature", "of": {"carriers": "holes"}, "method": {"name": "Boltzmann equation at a constant relaxation time, on HSE06's bands with spin–orbit coupling, as our own script fitted them to its levels and r²SCAN's", "program": "The DFT code and BoltzTraP2 26.3.1", "known_error": "In our only tests with gaps over 1 eV in r²SCAN, on three oxides and TiCoSb, whose gaps reach 2.2 eV, it fell short of all 14 measured coefficients, typically by a third."}, "notes": ["BoltzTraP2 interpolated the bands from 353 k-points that symmetry leaves distinct, and misses further points near the edges by about 2 meV.", "Each mass is that of one parabolic band with as many holes and the same conductivity or Seebeck coefficient.", "The values without an axis are for grains of all orientations side by side. In so low a symmetry the axes are the conductivity's principal ones, which are found anew at each doping and temperature.", "While one sign of carrier conducts, the coefficient depends on how the relaxation time changes with energy, and not on its length. The second set of values has scattering in proportion to the density of states, which in doped crystals missed measurements by more, nearly always falling short, and sometimes had the wrong sign.", "Doping only moves the Fermi level in the static crystal's bands, which is crude at 10²¹ per cm³. Phonon drag and polarons are left out, and whether the crystal can be so doped or so heated isn't calculated.", "The remaining notes are on the crystal's structure and ground state.", "The gap in r²SCAN is typically 20 to 30% too narrow, by our tests."], "caution": "Some of these results are doubtful; see the notes after them.", "structure": {"cell": {"a": 3.45, "b": 6.372, "c": 9.965, "alpha": 105.72, "beta": 90.78, "gamma": 91.82}, "sites": [["Cd", "2i", 0.2257, 0.3473, 0.0924], ["Cd", "2i", 0.2495, 0.7764, 0.6255], ["B", "2i", 0.3227, 0.8745, 0.1813], ["B", "2i", 0.3284, 0.3274, 0.656], ["O", "2i", 0.2007, 0.0802, 0.1981], ["O", "2i", 0.2569, 0.2922, 0.5177], ["O", "2i", 0.2713, 0.705, 0.0645], ["O", "2i", 0.2737, 0.524, 0.7495], ["O", "2i", 0.4767, 0.1527, 0.6999]], "relaxed_in": "r²SCAN", "starting_structure": "a measured one from the Crystallography Open Database"}, "values": {"net_doping_per_cm3": [1e+18, 1e+19, 1e+20, 1e+21], "seebeck_coefficient_microvolt_per_K": {"300 K": [764, 566, 368, 171], "600 K": [824, 626, 428, 230], "900 K": [862, 664, 466, 268]}, "seebeck_coefficient_with_scattering_by_density_of_states_microvolt_per_K": {"300 K": [734, 536, 338, 145], "600 K": [800, 602, 404, 208], "900 K": [845, 647, 449, 252]}, "seebeck_coefficient_by_axis_microvolt_per_K": {"best conducting": {"300 K": [752, 554, 356, 155], "600 K": [804, 606, 407, 209], "900 K": [846, 648, 450, 253]}, "second": {"300 K": [768, 570, 372, 178], "600 K": [830, 632, 434, 235], "900 K": [862, 663, 465, 266]}, "third": {"300 K": [841, 643, 445, 249], "600 K": [889, 691, 492, 291], "900 K": [905, 707, 508, 308]}}, "conductivity_over_relaxation_time_1e18_per_ohm_m_s": {"300 K": [0.0063, 0.063, 0.62, 5.9], "600 K": [0.0046, 0.046, 0.46, 4.3], "900 K": [0.0037, 0.036, 0.36, 3.5]}, "conductivity_over_relaxation_time_by_axis_1e18_per_ohm_m_s": {"best conducting": {"300 K": [0.012, 0.12, 1.2, 11], "600 K": [0.0076, 0.076, 0.75, 6.9], "900 K": [0.0055, 0.055, 0.55, 5.2]}, "second": {"300 K": [0.0054, 0.054, 0.54, 5.1], "600 K": [0.0042, 0.042, 0.42, 4.0], "900 K": [0.0034, 0.034, 0.34, 3.2]}, "third": {"300 K": [0.0015, 0.015, 0.15, 1.7], "600 K": [0.002, 0.02, 0.2, 2.1], "900 K": [0.0021, 0.021, 0.21, 2.1]}}, "fermi_level_below_the_valence_band_top_eV": {"300 K": [-0.17, -0.12, -0.05, 0.01], "600 K": [-0.4, -0.28, -0.16, -0.03], "900 K": [-0.64, -0.46, -0.28, -0.1]}, "conductivity_mass_in_electron_masses": {"300 K": [4.5, 4.5, 4.5, 4.8], "600 K": [6.1, 6.1, 6.2, 6.5], "900 K": [7.7, 7.7, 7.8, 8.1]}, "seebeck_mass_in_electron_masses": {"300 K": [8.1, 8.1, 8.1, 7.4], "600 K": [6.5, 6.5, 6.5, 6.2], "900 K": [5.8, 5.8, 5.8, 5.7]}, "highest_power_factor_over_relaxation_time_1e10_W_per_m_K2_s": {"300 K": 17, "600 K": 23, "900 K": 25}, "doping_at_that_power_factor_per_cm3": {"300 K": 9e+20, "600 K": 1e+21, "900 K": 1e+21}, "seebeck_coefficient_at_that_power_factor_microvolt_per_K": {"300 K": 181, "600 K": 230, "900 K": 268}, "gap_of_these_bands_eV": 4.35}, "ground_state": {"method": "r²SCAN", "program": "dft", "energy_above_hull_meV_per_atom": 0, "magnetic_order": "none"}, "notes_on_the_results": {"notes": ["The bands are r²SCAN's, corrected by a fit to HSE06's own levels at 56 k-points. Near the edges the fit misses a point that is left out of it by about 7 meV, on average.", "The bands have a gap of 4.35 eV, against a gap of 3.17 eV in r²SCAN with spin–orbit coupling.", "Within 0.3 eV of their top, the valence bands have maxima at a point near k = (−0.31, 0.02, 0.31) (2 valleys), at Γ (one valley, 0.08 eV lower), at Γ (one valley, 0.12 eV lower), at the zone-boundary point k = (0.5, 0, −0.5) (one valley, 0.12 eV lower) and further off at other points. Here k is in the reciprocal axes of the conventional cell. Near the valence band's top the fit misses one of HSE06's own levels by 25 meV, so a valley there may be only the fit's, and the holes' masses and coefficients may be well off. Valleys with a barrier of under 15 meV between them count as one.", "The highest power factor is sought among the dopings of 10¹⁷ to 10²¹ per cm³ that give the coefficient the carriers' own sign, and leave the Fermi level within 0.5 eV of the gap. At 600 and 900 K it is still rising at one of those limits."]}, "run_times": {"this_property": ["r²SCAN+SOC single point with band energies, 6 runs (18 atoms, 48 k-points): from 19 s (bands at 14 k-points) to 62 s (bands at 91 k-points) on 16 vCPUs (Intel Xeon), summing to 4.6 min.", "Gaussian-process model of a hybrid's correction to the bands, 4 runs: 2 to 3 s each on 4 vCPUs (AMD EPYC), summing to 9 s.", "HSE06+SOC single point with band energies, 4 runs (18 atoms, 24 k-points, light settings): from 2.1 min to 4.2 min (both of those: bands at 12 k-points) on 16 vCPUs (Intel Xeon), summing to 12 min.", "BoltzTraP2, band interpolation and Boltzmann transport (18 atoms, 12 bands, 353 irreducible k-points): 5 s on 4 vCPUs (AMD EPYC).", "BoltzTraP2, band interpolation and search for valleys (18 atoms, 12 bands, 353 irreducible k-points): 3 s on 4 vCPUs (AMD EPYC).", "Together these used 4.4 vCPU-hours."]}}